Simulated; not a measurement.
{"formula": "K2Cu(SO4)2·6H2O", "space_group": "P2_1/c", "property": "a calculation that gave no result", "of": {"calculation": "Bader's analysis"}, "method": {"name": "Bader's analysis, for the crystal as relaxed in r²SCAN+U (U = 3 eV on Cu)", "program": "dft"}, "notes": ["The remaining notes are on the crystal's structure and ground state.", "In our tests on ten oxides and oxychlorides of divalent Cu, the gap in r²SCAN with a U missed measured ones by 0.4 eV on average, and was from 1.0 too narrow to 0.4 too wide.", "r²SCAN+U can choose the wrong magnetic order, or give one to a crystal that really has none."], "caution": "The crystal's structure or ground state is in some doubt; see the notes after the results.", "structure": {"cell": {"a": 6.15, "b": 12.008, "c": 9.016, "beta": 104.13}, "sites": [["K", "4e", 0.3422, 0.1547, 0.6229], ["Cu", "2a", 0, 0, 0], ["H", "4e", -0.0023, 0.1947, 0.8381], ["H", "4e", 0.0767, 0.6028, 0.7859], ["H", "4e", 0.0872, 0.1238, 0.243], ["H", "4e", 0.3169, 0.0884, 0.2065], ["H", "4e", 0.3184, 0.6415, 0.5326], ["H", "4e", 0.3266, 0.5582, 0.398], ["S", "4e", 0.2807, 0.6339, 0.0992], ["O", "4e", 0.0359, 0.1201, 0.809], ["O", "4e", 0.0541, 0.6658, 0.1155], ["O", "4e", 0.1633, 0.1141, 0.16], ["O", "4e", 0.2637, 0.5715, 0.956], ["O", "4e", 0.2879, 0.5638, 0.4978], ["O", "4e", 0.3936, 0.5619, 0.2301], ["O", "4e", 0.4196, 0.7354, 0.101]], "relaxed_in": "r²SCAN+U (U = 3 eV on Cu)", "starting_structure": "a measured one from the Crystallography Open Database"}, "ground_state": {"method": "r²SCAN+U", "program": "dft", "energy_above_hull_meV_per_atom": 0, "magnetic_order": "ferromagnetic", "kind_of_order_is_decided_in_this_method": false}, "notes_on_the_results": {"notes": ["The DFT code has no result, since this run didn't finish.", "The remaining notes are on the crystal's structure and ground state.", "The magnetic order is undecided, since the lowest states are too close to rank with confidence.", "The gap depends on the order: in r²SCAN+U and on the same k-points, another state, with opposed spins and no net moment, has a gap that is 0.06 eV wider."]}, "run_times": {"this_calculation": ["r²SCAN+U single point with Bader charges, stopped by an error, 2 runs (62 atoms, 72 k-points, spin-polarised): 7.5 to 10 min each on 16 vCPUs (Intel Xeon).", "r²SCAN+U single point with Bader charges, stopped by an error (62 atoms, 72 k-points, spin-polarised): 7.9 min on 32 vCPUs (Intel Xeon).", "Together these used 8.9 vCPU-hours."]}}